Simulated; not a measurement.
{"material": "amorphous Fe₅₁B₂₀Ni₁₈Nb₁₁", "nominal_atomic_percent": {"B": 20.0, "Fe": 51.0, "Nb": 11.0, "Ni": 18.0}, "how_its_cells_were_made": "The learned potential PET-OMat-S 1.0 cooled 4 melts of about 100 atoms (starting temperature 2800 to 3100 K) at 77 to 87 K/ps, with its pressure corrected to DFT's, to 45% of their starting temperature, and then to 300 K in a few ps. VASP, in r²SCAN at one k-point, with collinear spin from a ferromagnetic start, then relaxed each glass's atoms and volume at 0 K. So fast a quench leaves more disorder than a real glass has, and the composition may really crystallise or unmix.", "cell": "Number 3 of 4. One cell's values scatter about the glass's.", "atoms_in_the_cell": {"B": 19, "Fe": 50, "Nb": 11, "Ni": 18}, "structure": {"method": "A learned potential's quench, relaxed in r²SCAN by VASP.", "cubic_cell_side_angstrom": 10.294, "positions_angstrom": {"B": [[4.17, 0.86, 3.05], [3.36, 1.81, 4.3], [7.36, 9.55, 7.76], [10.2, 8.11, 5.47], [3.25, 2.21, 0.8], [6.22, 8.5, 7.02], [9.01, 9.35, 8.19], [7.01, 4.2, 0.76], [1.02, 6.66, 9.01], [2.1, 9.37, 3.68], [2.86, 5.99, 3.25], [6.2, 1.66, 9.31], [1.94, 1.44, 8.7], [1.16, 6.89, 0.51], [3.73, 9.74, 9.84], [7.59, 9.75, 4.3], [0.14, 3.69, 3.13], [6.33, 5.98, 8.9], [8.19, 0.66, 1.28]], "Fe": [[1.09, 5.47, 2.2], [3.26, 4.58, 1.36], [5.44, 7.46, 2.15], [7.04, 7.46, 0.13], [7.56, 1.2, 3.1], [1.2, 7.27, 3.82], [5.52, 10.08, 8.48], [5.6, 6.43, 6.82], [3.19, 7.05, 1.43], [1.21, 8.64, 1.77], [2.01, 1.0, 2.76], [5.12, 4.28, 5.75], [7.68, 7.55, 8.18], [1.95, 8.61, 5.7], [0.45, 4.9, 10.26], [3.53, 6.23, 5.36], [0.9, 6.11, 5.96], [9.15, 4.1, 1.54], [8.46, 1.23, 5.27], [6.23, 0.05, 6.02], [1.39, 3.02, 1.56], [8.72, 6.62, 6.09], [2.58, 6.95, 7.5], [0.1, 2.16, 9.97], [6.27, 3.49, 2.47], [3.89, 10.11, 4.8], [9.63, 6.95, 1.75], [7.7, 9.98, 9.84], [5.06, 3.24, 0.24], [9.67, 8.0, 9.88], [9.7, 1.84, 2.3], [3.47, 9.49, 1.92], [6.77, 3.72, 9.02], [3.65, 7.91, 3.75], [5.68, 9.72, 3.32], [2.68, 9.85, 7.77], [8.19, 5.52, 9.98], [9.7, 5.43, 3.99], [1.77, 0.78, 5.22], [5.4, 5.6, 0.54], [9.55, 4.16, 6.13], [4.86, 5.37, 3.43], [0.71, 2.36, 7.29], [3.98, 2.78, 2.56], [9.24, 3.67, 8.58], [8.31, 3.38, 3.85], [7.86, 2.35, 0.28], [0.31, 8.09, 7.54], [0.05, 0.02, 6.55], [8.41, 9.04, 6.08]], "Nb": [[8.25, 1.38, 7.92], [6.32, 7.73, 4.7], [7.42, 5.89, 2.45], [2.28, 3.87, 4.15], [10.07, 9.91, 3.83], [5.67, 2.04, 4.51], [7.81, 8.89, 2.05], [4.63, 7.61, 8.96], [5.69, 1.02, 1.25], [3.36, 2.0, 6.7], [4.45, 4.6, 8.26]], "Ni": [[4.02, 1.44, 9.25], [7.14, 5.19, 4.91], [2.14, 0.55, 0.26], [1.19, 4.7, 8.05], [2.66, 4.34, 6.49], [0.16, 2.31, 4.61], [10.0, 10.21, 0.92], [2.76, 5.88, 9.69], [9.61, 6.01, 8.15], [5.39, 9.07, 0.55], [7.38, 3.09, 6.2], [8.84, 7.68, 3.98], [4.32, 8.48, 6.41], [2.06, 8.39, 9.68], [7.47, 5.13, 7.38], [0.39, 10.29, 8.89], [5.63, 2.21, 7.45], [2.44, 3.25, 9.51]]}}, "density": {"method": "The volume that VASP's r²SCAN gave after the learned potential's quench.", "known_error": "Against 31 measured amorphous metals it was 3% high on average, and its root-mean-square error in a change was 9%.", "g_per_cm3": 7.73}}